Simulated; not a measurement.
{"formula": "CePt3B", "space_group": "P4mm", "property": "plasma frequency and Fermi velocity", "method": {"name": "r²SCAN", "program": "The DFT code and BoltzTraP2 26.3.1", "known_error": "In our tests on 28 metals, its plasma frequencies missed the measured ones by 13% in the median and were mostly too high, most of all in the magnets Fe and FeSn, at 1.7 and 2.6 times the measured."}, "notes": ["BoltzTraP2 interpolated the bands from 245 irreducible k-points. The sums over the Fermi surface are at 300 K, without spin–orbit coupling. The plasma frequency is Drude's, unscreened. All electrons are taken to have one mean free path λ, which isn't calculated. Correlations that make electrons heavier are left out.", "These are the figures of the magnetic order that is given, and can change much with that order.", "Where Ce's 4f states lie at the Fermi level, their correlation can make the real velocity and plasma frequency far lower.", "The remaining notes are on the crystal's structure and ground state.", "r²SCAN leaves the 4f electron of trivalent Ce at the Fermi level, which can make an insulator a metal. A partly filled 4f shell has several states in r²SCAN, and a calculation can end in one that is up to 0.1 eV per atom above the lowest.", "r²SCAN can give a metal moments that are too large, or that the real one lacks, and can choose the wrong order."], "caution": "The crystal's structure or ground state is in some doubt; see the notes after the results.", "values": {"plasma_frequency_eV": 3.04, "rms_fermi_velocity_1e5_m_per_s": 3.45, "resistivity_times_mean_free_path_1e-16_ohm_m2": 25.7, "lowest_plasma_frequency_eV": 2.78, "highest_plasma_frequency_eV": 3.49, "resistivity_times_mean_free_path_along_best_axis_1e-16_ohm_m2": 17.8, "resistivity_times_mean_free_path_along_worst_axis_1e-16_ohm_m2": 33.0, "spin_polarisation_of_current_percent": -47}, "structure": {"cell": {"a": 3.999, "c": 5.135}, "sites": [["Ce", "1a", 0, 0, 0], ["Pt", "1b", 0.5, 0.5, 0.1224], ["Pt", "2c", 0.5, 0, 0.5215], ["B", "1b", 0.5, 0.5, 0.7109]], "relaxed_in": "r²SCAN", "starting_structure": "a calculated one from the Materials Project"}, "ground_state": {"method": "r²SCAN", "program": "dft", "energy_above_hull_meV_per_atom": 0, "magnetic_order": "ferromagnetic", "kind_of_order_is_decided_in_this_method": false}, "notes_on_the_results": {"notes": ["The plasma frequency is 2.78 eV in the ab plane and 3.49 along c, with a root mean square of 3.04.", "The resistivity times λ is 33.0 × 10⁻¹⁶ Ω m² in the ab plane and 17.8 along c, with a harmonic mean of 25.7.", "The mean plasma frequency is 1.57 eV for the majority spin and 2.60 eV for the minority spin, which add in squares. In these sums the two spins have 0.41 and 0.08 states per eV and atom, with root-mean-square velocities of 1.95 and 7.23 × 10⁵ m/s. With one relaxation time, the current's spin polarisation is 47%, in favour of the minority spin.", "The remaining notes are on the crystal's structure and ground state.", "The magnetic order is undecided, since the lowest states are too close to rank with confidence."]}, "run_times": {"this_property": ["r²SCAN single point with band energies (5 atoms, 1,200 k-points, bands at 100 k-points, spin-polarised): 2.0 min on 4 vCPUs (AMD EPYC).", "r²SCAN single point with band energies, 2 runs (5 atoms, 1,200 k-points, spin-polarised): 43 s (bands at 245 k-points) and 54 s (bands at 320 k-points) on 16 vCPUs (AMD EPYC).", "BoltzTraP2, band interpolation and Boltzmann transport, 2 runs (5 atoms, 9 bands): 14 s (100 irreducible k-points) and 16 s (245 irreducible k-points) on 4 vCPUs (AMD EPYC).", "Together these used 36 vCPU-minutes."]}}